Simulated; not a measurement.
{"formula": "Mg5Pd4Al4", "space_group": "I4/m", "property": "orbital make-up of the electronic states", "method": {"name": "r²SCAN, with Löwdin's projections of the states", "program": "our DFT code", "known_error": "In our tests on 61 crystals, our DFT code and VASP agreed within 0.05 eV on a centre and 1 point on a share nine times in ten, but another choice of orbitals often changes a share by 10 to 60% of itself, and typically moves a centre by 0.1 eV, or by 0.3 for an early metal's d and 0.7 for a metal's p."}, "notes": ["Our DFT code projects the states on free atoms' orbitals, made orthogonal by Löwdin's method, and our own script averages over energy, so counts and shares are approximate.", "A shell's centre is the mean energy of the middle 80% of its filled states, over all its element's atoms, and its marks are the means around their 10% and 90% points. Its count includes its share of the bonds, so a formally empty shell has one too.", "Energies are from the Fermi level, and states are counted down to −12 eV, or −17 for Al 3p. A shell may have gaps between its marks, so its centre is a mean and needn't be a level. Weight in a distant band can pull a mark far out, and the centre too.", "Densities of states are of both spins, and are converged to about 5%, except beside narrow peaks and in dips. Those at the Fermi level are averaged over about 0.1 eV, so beside a steep edge they take in its tail."], "caution": "Some of these results are doubtful; see the notes after them.", "values": {"filled_shells": {"Pd 4d": {"electrons_per_atom": 9.5, "centre_eV": -3.9, "lower_mark_eV": -4.9, "upper_mark_eV": -2.7}, "Al 3p": {"electrons_per_atom": 2.5, "centre_eV": -3.82, "lower_mark_eV": -7.5, "upper_mark_eV": -0.7}}, "states_at_the_fermi_level_per_eV_per_atom": 0.22, "mean_states_per_eV_per_atom_in_ranges_from_the_fermi_level": {"−1.5 to 0 eV": 0.31, "−0.3 to 0 eV": 0.26, "0 to 0.3 eV": 0.27, "0 to 1.5 eV": 0.31}, "shares_at_the_fermi_level_percent": {"Al 3p": 42, "Pd 4d": 14, "the rest": 44}, "states_at_the_fermi_level_per_eV_per_atom_of_its_element": {"Pd 4d": 0.1, "Al 3p": 0.3}}, "structure": {"cell": {"a": 10.678, "c": 3.927}, "sites": [["Mg", "2a", 0, 0, 0], ["Mg", "8h", 0.2978, 0.3625, 0], ["Pd", "8h", 0.0463, 0.2444, 0], ["Al", "8h", 0.1107, 0.5778, 0]], "relaxed_in": "r²SCAN", "starting_structure": "a calculated one from the Alexandria database"}, "ground_state": {"method": "r²SCAN", "program": "our DFT code", "energy_above_hull_meV_per_atom": 62, "magnetic_order": "none"}, "notes_on_the_results": {"notes": ["Within 1.5 eV of the Fermi level the density of states, per eV and atom and averaged over about 0.1 eV, is highest (0.39) at −0.80 eV. Within 1.5 eV of the Fermi level it is lowest (0.22) at the Fermi level.", "The rest of the states lies in shells that aren't named, such as most elements' outer s, or in no orbital, as between the atoms. At the Fermi level it is so large that the named shells are a poor description. Most metals' empty p shells aren't projected on, so their neighbours' counts and shares take in part of that weight."]}, "run_times": {"this_property": ["Our DFT code, r²SCAN single point with density of states (13 atoms, 10×10×10 k-mesh, 18×18×18 k-mesh for the density of states): 80 s on 16 vCPUs (AMD EPYC)."]}}